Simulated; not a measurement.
{"formula": "Sc3Se2", "space_group": "Pnma", "property": "band gap", "method": {"name": "HSE06, without phonons or spin–orbit coupling", "program": "dft", "known_error": "In our tests HSE06 closed several narrow gaps, of up to 0.3 eV, and an optical one of 0.75 eV. A zero can also be false where the real crystal has a lower symmetry."}, "notes": ["The calculation keeps the crystal's symmetry, so it could miss a gap that needs orbitals or charges to order, or atoms to pair."], "structure": {"cell": {"a": 10.461, "b": 3.698, "c": 10.328}, "sites": [["Sc", "4c", 0.0446, 0.25, 0.1258], ["Sc", "4c", 0.2109, 0.25, 0.7988], ["Sc", "4c", 0.3761, 0.25, 0.0666], ["Se", "4c", 0.3056, 0.25, 0.5004], ["Se", "4c", 0.4714, 0.25, 0.8224]], "relaxed_in": "r²SCAN", "starting_structure": "a calculated one from the Alexandria database"}, "values": {"band_gap_eV": 0.0}, "ground_state": {"method": "r²SCAN", "program": "dft", "energy_above_hull_meV_per_atom": 20, "band_gap_eV": 0.0, "magnetic_order": "none"}, "run_times": {"this_property": ["HSE06 single point with band energies (20 atoms, 48 k-points, bands at 4 k-points): 3.9 min on 32 vCPUs (AMD EPYC)."]}}